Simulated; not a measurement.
{"formula": "BaYNiO4", "space_group": "I4mm", "property": "electric field gradients and quadrupole couplings", "method": {"name": "r²SCAN+U (U = 2.4 eV on Ni)", "program": "our DFT code", "known_error": "In our tests on 74 crystals, none a known magnet or with a U, 83 quadrupole couplings lay typically 10% from the measured ones, but small ones can be far off, and in four salts with nearly degenerate d orbitals Fe's Mössbauer splittings were mostly 1.6 to 3 times too large."}, "notes": ["The gradients are for atoms at rest. Vzz is the tensor's principal value of largest size. A coupling is the size of eQVzz/h, for the isotope's tabulated quadrupole moment Q (Stone, IAEA, INDC(NDS)-0833, 2021). A site's number counts its element's sites in the structure's order.", "The gradient at Ni is less sure than the known error says. In our repeats of gradients over 0.3 × 10²¹ V/m² that passed our other checks, our DFT code's and VASP's sizes differed by over a quarter at 17 of 48 sites of Ni and 12 of 44 of Ir, against 4% of all others.", "The gradients are those of the magnetic state, whose order, uneven filling of the orbitals or slight distortion can give a site a gradient or an asymmetry that the structure's symmetry forbids. Where it makes a site's atoms differ, the largest is given. An NQR line leaves out the hyperfine field of that order, which would split it.", "The remaining notes are on the crystal's structure and ground state.", "r²SCAN+U can choose the wrong magnetic order, or give one to a crystal that really has none."], "caution": "Some of these results are doubtful; see the notes after them.", "values": {"sites": {"Ba": {"Vzz_1e21_V_per_m2": -2.11, "asymmetry": 0.0, "isotope": "137Ba", "quadrupole_coupling_size_MHz": 12.0, "highest_NQR_line_MHz": 6.01}, "Y": {"Vzz_1e21_V_per_m2": -9.75, "asymmetry": 0.0}, "Ni": {"Vzz_1e21_V_per_m2": 2.86, "asymmetry": 0.0, "isotope": "61Ni", "quadrupole_coupling_size_MHz": 11.2, "highest_NQR_line_MHz": 5.61}, "O1": {"Vzz_1e21_V_per_m2": 5.02, "asymmetry": 0.0, "Vzz_axis": "along c (along its bonds to Ni and Y)", "isotope": "17O", "quadrupole_coupling_size_MHz": 3.11, "highest_NQR_line_MHz": 0.933}, "O2": {"Vzz_1e21_V_per_m2": 7.61, "asymmetry": 0.0, "Vzz_axis": "along c (towards a neighbouring Ni)", "isotope": "17O", "quadrupole_coupling_size_MHz": 4.71, "highest_NQR_line_MHz": 1.41}, "O3": {"Vzz_1e21_V_per_m2": 12.1, "asymmetry": 0.03, "Vzz_axis": "at right angles to c (towards a neighbouring Ni)", "isotope": "17O", "quadrupole_coupling_size_MHz": 7.47, "highest_NQR_line_MHz": 2.24}}}, "structure": {"cell": {"a": 3.811, "c": 12.698}, "sites": [["Ba", "2a", 0, 0, 0], ["Y", "2a", 0, 0, 0.2811], ["Ni", "2a", 0, 0, 0.6521], ["O", "2a", 0, 0, 0.4565], ["O", "2a", 0, 0, 0.8042], ["O", "4b", 0, 0.5, 0.1646]], "relaxed_in": "r²SCAN+U (U = 2.4 eV on Ni)", "starting_structure": "a guess, made by putting other elements into a known structure and scaling its cell"}, "ground_state": {"method": "r²SCAN+U", "program": "our DFT code", "energy_above_hull_meV_per_atom": 122, "magnetic_order": "ferromagnetic", "kind_of_order_is_decided_in_this_method": false}, "notes_on_the_results": {"notes": ["By Löwdin's projections, O1's p orbital along the axis of Vzz holds 1.60 electrons, and the two across it 1.69 each on average; O2's p orbital along the axis of Vzz holds 1.50 electrons, and the two across it 1.73 each on average; O3's p orbital along the axis of Vzz holds 1.51 electrons, and the two across it 1.76 each on average. These counts move charge from anions to cations, so they compare only between sites with like neighbours, and to about 0.03 electron. In our tests such counts followed large changes of a gradient, but not always those of about 10%.", "At Ba, Y and Ni, a coarser mesh of k-points may change the gradient by up to a quarter, or by 0.04 × 10²¹ V/m² where it is small.", "The remaining notes are on the crystal's structure and ground state.", "The magnetic order is undecided, since the lowest states are too close to rank with confidence.", "The Ni ions lie on a symmetry axis and, by a rough count from the net moment, may have their d level partly filled, and no run started from a Jahn–Teller distortion that alternates from ion to ion. So r²SCAN+U could have missed a gap that needs such a distortion, or an order of the orbitals or charges.", "The electrons with a U may settle in several states, and this is the lowest that a search found in this cell.", "The crystal comes out as a metal with its U, which suits insulators: a U favours moments, and an order of charges or orbitals that would open a gap can be missed."]}, "run_times": {"this_property": ["Our DFT code, r²SCAN+U single point with electric field gradients, 2 runs (7 atoms, spin-polarised): 34 s (2,304 k-points) and 48 s (3,969 k-points) on 16 vCPUs (AMD EPYC).", "Our DFT code, r²SCAN+U single point (7 atoms, 972 k-points, spin-polarised): 73 s on 4 vCPUs (AMD EPYC).", "Together these used 27 vCPU-minutes."]}}